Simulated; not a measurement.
{"formula": "CuCl2", "space_group": "C2/m", "property": "altermagnetism and spin splitting", "method": {"name": "r²SCAN+U+rVV10 (U = 3 eV on Cu)", "program": "dft", "known_error": "Its classing of a given order agreed with a second analysis for all 137 antiferromagnets in our tests, so it is as sure as the calculated order and structure."}, "notes": ["These values belong to the calculated collinear order, which may well not be the real one, and another order would have others.", "In the calculated order, spins are opposed in half of the Cu–Cu pairs at 3.30 Å and in 3/4 at 3.74 Å. The real crystal's pattern can be another.", "The remaining notes are on the crystal's structure and ground state.", "A non-collinear magnetic order, of which none was calculated, may be lower.", "In our tests on five chlorides and bromides, the gap in r²SCAN with a U was up to 1.5 eV too narrow.", "r²SCAN+U+rVV10 can choose the wrong magnetic order, or give one to a crystal that really has none."], "caution": "The crystal's structure or ground state is in some doubt; see the notes after the results.", "values": {"is_altermagnet": false, "largest_spin_moment_within_a_sphere_μB": 0.58}, "measured": ["Measured: ordered moment 0.5 μB (for Cu, at 2 K, by neutron diffraction, on a powder).", "Measured: ordered moment 0.5 μB (monoclinic layered, for Cu, 2 K, neutron powder diffraction)."], "structure": {"cell": {"a": 6.709, "b": 3.296, "c": 6.517, "beta": 118.4}, "sites": [["Cu", "2a", 0, 0, 0], ["Cl", "4i", 0.2709, 0, 0.7628]], "relaxed_in": "r²SCAN+U+rVV10 (U = 3 eV on Cu)", "starting_structure": "a measured one from the Crystallography Open Database"}, "ground_state": {"method": "r²SCAN+U+rVV10", "program": "dft", "energy_above_hull_meV_per_atom": 0, "magnetic_order": "antiferromagnetic"}, "notes_on_the_results": {"notes": ["It isn't an altermagnet, since a translation takes one spin's atoms to the other's, which makes the two spins' bands the same at every k-point. None of the orders that were searched is one.", "The remaining notes are on the crystal's structure and ground state.", "Learned potentials relaxed some other structures of this formula and put them higher, and DFT didn't calculate them, so one may still be lower."]}}